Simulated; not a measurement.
{"guest": "Ir", "face": "Rh(110)", "about": "Ir in place of Rh, from the face inwards. That bears on whether it gathers at the face of a growing film of Rh, or is buried in it.", "method": "Plane-wave PAW DFT in VASP 6.6.1, with its usual datasets at 450 eV. rev-vdW-DF2 made the structures, from the proposals of the learned potential PET-MAD. RPBE, BEEF-vdW and r²SCAN+rVV10 are single points on those, with all lengths scaled to each one's own lattice. The face is an ideal one, in a small cell with no other defect, and energies are electronic unless they say otherwise. The slab is Rh48, 9.3 Å thick with its lowest 12 atoms held, in a cell of 0.61 nm² by 22.9 Å. Its k-mesh is 3×3 for structures and 4×4 shifted for energies, which are extrapolated from a Gaussian smearing of 0.2 eV, and have a dipole correction. The slab's runs have no spin, and each state was tested for a magnet from one start in rev-vdW-DF2. Against rev-vdW-DF2's, lengths are +1.2% in RPBE, +1.2% in BEEF-vdW, -0.3% in r²SCAN+rVV10. The guest is counted from solid Ir, and the atom that it replaces from solid Rh.", "search": "One Rh atom was replaced in each of 4 of its planes. At each site, PET-MAD relaxed 32 starts up to 1.5 Å off the site, and DFT the lowest one or two that stayed within 2.4 Å of it and left the other atoms on theirs. Any structure in which whole planes of the film had slid was set aside, even if lower, since these values are for the unfaulted film. The guest may be lower between the atoms, on top of the face, or where a neighbour has filled the site, none of which is sought here, and nor is any barrier.", "known_errors": ["Our check against measurements, mostly quoted ones, had only lone atoms in pure metals, with no halogen and only two on a lattice site. It added the interstitials' zero-point energies. For the deepest H's energy against the enthalpy of solution in the bulk, in 14 cases (H), rev-vdW-DF2 was off by a mean 0.11 eV (24% of their mean size), and by 21% in the changes between them, which met our mark. The first figure is 42% in RPBE, 52% in BEEF-vdW and 23% in r²SCAN+rVV10. For the face's state against the deepest, beside the enthalpy of segregation, in 15 cases (C, S, Si and H), rev-vdW-DF2 was off by a mean 0.29 eV (23% of their mean size), and by 56% in the changes between them, which missed our mark. The first figure is 25% in RPBE, 25% in BEEF-vdW and 30% in r²SCAN+rVV10. Those on a lattice site were off by 0.70 eV (50%) and 0.75 eV (79%), against measurements that we had marked beforehand as weak.", "In random samples, the differences between a case's states and tops moved by a mean 0.01 eV (1% of their mean size) and at most 0.10 eV, in 174 cases, with two more k-points each way in rev-vdW-DF2. Lone atoms' formation energies then moved by a mean 0.01 eV (1% of their mean size) and at most 0.14 eV, in 171 cases. The Bader charges' grid wasn't tested.", "Our DFT code, a second code with its own datasets, differed on the energies between states and tops by a mean 0.02 eV (1% of their mean size) and at most 0.14 eV, in 122 cases, and in r²SCAN+rVV10 by a mean 0.02 eV (1% of their mean size) and at most 0.15 eV, in 122 cases. It didn't repeat the formation energies.", "On lattice sites, a larger slab moved those differences in rev-vdW-DF2 by a mean 0.11 eV (13% of their mean size) and at most 0.53 eV, in 18 cases, and the formation energies by a mean 0.09 eV (5% of their mean size) and at most 0.59 eV, in 20 cases.", "Between the atoms, a larger slab moved those differences in rev-vdW-DF2 by a mean 0.08 eV (4% of their mean size) and at most 0.37 eV, in 9 cases, and the formation energies by a mean 0.05 eV (4% of their mean size) and at most 0.20 eV, in 9 cases.", "With three times the starts, on the same potential, 1 of 119 states and 1 of 15 tops were new or over 0.05 eV lower."], "sites": [{"site_under_the_outermost_atoms_Å": 0.0, "the_guest_lies": "in the site", "formation_energy_eV": {"rev-vdW-DF2": 0.27, "RPBE": 0.26, "BEEF-vdW": 0.29, "r²SCAN+rVV10": 0.26, "range": "0.03 eV, 11% of their mean size", "signs": "agree"}, "energy_over_that_at_5.2_Å_eV": {"rev-vdW-DF2": 0.33, "RPBE": 0.32, "BEEF-vdW": 0.33, "r²SCAN+rVV10": 0.31, "range": "0.02 eV, 6% of their mean size", "signs": "agree"}, "in_rev-vdW-DF2": {"move_off_the_site_Å": 0.04, "height_over_the_clean_face's_outermost_atoms_Å": -0.04, "nearest_neighbours_Å": {"Rh": [2.57, 2.6, 2.6, 2.6, 2.6, 2.66, 2.66]}, "bader_charge_e": -0.15, "largest_move_of_a_film_atom_Å": 0.04, "it_and_its_neighbours_Å": "Ir 0.00 0.00 -0.04; Rh 0.00 0.00 -2.61; Rh 2.25 -0.63 -1.19; Rh -2.25 0.63 -1.19; Rh -1.35 -1.90 -1.19; Rh 1.34 1.90 -1.19; Rh 0.89 -2.51 0.02; Rh -0.89 2.51 0.02"}}, {"site_under_the_outermost_atoms_Å": 1.2, "the_guest_lies": "in the site", "formation_energy_eV": {"rev-vdW-DF2": -0.1, "RPBE": -0.11, "BEEF-vdW": -0.07, "r²SCAN+rVV10": -0.12, "range": "0.05 eV, of values near zero", "signs": "agree"}, "energy_over_that_at_5.2_Å_eV": {"rev-vdW-DF2": -0.05, "RPBE": -0.05, "BEEF-vdW": -0.03, "r²SCAN+rVV10": -0.07, "range": "0.04 eV, of values near zero", "signs": "too near zero to tell"}, "in_rev-vdW-DF2": {"move_off_the_site_Å": 0.02, "height_over_the_clean_face's_outermost_atoms_Å": -1.18, "nearest_neighbours_Å": {"Rh": [2.61, 2.61, 2.61, 2.61, 2.69, 2.69, 2.72, 2.72, 2.72, 2.72, 2.76]}, "bader_charge_e": -0.1, "largest_move_of_a_film_atom_Å": 0.01, "it_and_its_neighbours_Å": "Ir 0.00 0.00 -1.18; Rh 2.24 -0.63 0.01; Rh -2.24 0.63 0.01; Rh 1.34 1.90 0.01; Rh -1.34 -1.90 0.01; Rh -0.90 2.53 -1.21; Rh 0.90 -2.53 -1.21; Rh 1.35 1.90 -2.59; Rh -1.35 -1.90 -2.59; Rh -2.24 0.63 -2.59; Rh 2.24 -0.63 -2.59; Rh 0.00 0.00 -3.94"}}, {"site_under_the_outermost_atoms_Å": 4.0, "the_guest_lies": "in the site", "formation_energy_eV": {"rev-vdW-DF2": -0.07, "RPBE": -0.06, "BEEF-vdW": -0.04, "r²SCAN+rVV10": -0.07, "range": "0.03 eV, of values near zero", "signs": "agree"}, "energy_over_that_at_5.2_Å_eV": {"rev-vdW-DF2": -0.01, "RPBE": -0.01, "BEEF-vdW": 0.0, "r²SCAN+rVV10": -0.01, "range": "0.01 eV, of values near zero", "signs": "too near zero to tell"}, "in_rev-vdW-DF2": {"move_off_the_site_Å": 0.0, "height_over_the_clean_face's_outermost_atoms_Å": -3.95, "nearest_neighbours_Å": {"Rh": [2.66, 2.66, 2.66, 2.66, 2.67, 2.69, 2.69, 2.7, 2.7, 2.7, 2.7, 2.74]}, "bader_charge_e": -0.1, "largest_move_of_a_film_atom_Å": 0.01, "it_and_its_neighbours_Å": "Ir 0.00 0.00 -3.95; Rh -2.24 0.63 -5.23; Rh -1.35 -1.90 -5.23; Rh 1.35 1.90 -5.23; Rh 2.24 -0.63 -5.23; Rh 0.00 0.00 -6.62; Rh -0.90 2.53 -3.95; Rh 0.90 -2.53 -3.95; Rh -2.24 0.63 -2.58; Rh 2.24 -0.63 -2.58; Rh -1.34 -1.90 -2.58; Rh 1.34 1.90 -2.58; Rh 0.00 0.00 -1.21"}}, {"site_under_the_outermost_atoms_Å": 5.2, "the_guest_lies": "in the site", "formation_energy_eV": {"rev-vdW-DF2": -0.06, "RPBE": -0.06, "BEEF-vdW": -0.04, "r²SCAN+rVV10": -0.06, "range": "0.02 eV, of values near zero", "signs": "agree"}, "in_rev-vdW-DF2": {"move_off_the_site_Å": 0.01, "height_over_the_clean_face's_outermost_atoms_Å": -5.22, "nearest_neighbours_Å": {"Rh": [2.64, 2.66, 2.66, 2.66, 2.66, 2.69, 2.69, 2.7, 2.72, 2.72, 2.72, 2.72]}, "bader_charge_e": -0.1, "largest_move_of_a_film_atom_Å": 0.01, "it_and_its_neighbours_Å": "Ir 0.00 0.00 -5.22; Rh 0.00 0.00 -2.58; Rh -2.24 0.63 -3.95; Rh 2.24 -0.63 -3.95; Rh 1.35 1.90 -3.95; Rh -1.35 -1.90 -3.95; Rh -0.90 2.53 -5.23; Rh 0.90 -2.53 -5.23; Rh 0.00 0.00 -7.92; Rh -2.24 0.63 -6.62; Rh 2.24 -0.63 -6.62; Rh -1.34 -1.90 -6.62; Rh 1.35 1.90 -6.62"}}], "run_times": ["rev-vdW-DF2 single points on a crystal at several volumes in VASP, 2 runs (1 atoms): 359 to 361 s each on 16 vCPUs (AMD EPYC).", "RPBE single points on a crystal at several volumes in VASP, 2 runs (1 atoms): 28 to 35 s each on 16 vCPUs (AMD EPYC, Intel Xeon).", "BEEF-vdW single points on a crystal at several volumes in VASP, 2 runs (1 atoms): 226 to 242 s each on 16 vCPUs (Intel Xeon).", "r²SCAN+rVV10 single points on a crystal at several volumes in VASP, 2 runs (1 atoms): 80 to 82 s each on 16 vCPUs (AMD EPYC).", "a search with the learned potential PET-MAD, 5 runs (48 atoms): 41 to 90 s each on 16 vCPUs (AMD EPYC).", "rev-vdW-DF2 relaxation of a slab in VASP, with the learned potential PET-MAD choosing the steps, 6 runs (48 atoms): 812 to 1,306 s each on 16 vCPUs (AMD EPYC, Intel Xeon).", "rev-vdW-DF2 single point on a slab in VASP, with Bader's charges by critic2, 5 runs (48 atoms): 475 to 833 s each on 16 vCPUs (AMD EPYC).", "RPBE, BEEF-vdW and r²SCAN+rVV10 single points on a slab in VASP, 5 runs (48 atoms): 1,803 to 3,030 s each on 16 vCPUs (AMD EPYC, Intel Xeon).", "rev-vdW-DF2 test for spin in VASP, 5 runs (48 atoms): 3,211 to 7,636 s each on 16 vCPUs (AMD EPYC, Intel Xeon)."]}